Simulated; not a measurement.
{"material": "amorphous SiO₂/largely crystalline HfO₂ with an oxide layer of 75% Sr and 25% V", "family": "dipole layers between amorphous silica and largely crystalline hafnia", "design": {"dopant": "V", "codopant": "Sr", "share": 75}, "added_cations_1e14_per_cm2": {"Sr": 5.44, "V": 1.81}, "method": "Learned potentials made this structure. NEP89 quenched the two films, and PET-MAD relaxed them, and then, with every mass set to 25 u, melted the middle of the stack at 5000 K, held it at 3200 K for 4.5 ps, cooled it to 1400 K in 9 ps and then to 100 K, and relaxed it. r²SCAN at 500 eV (PAW, Γ point, dipole correction) then relaxed it for up to 12 steps, towards 0.12 eV/Å. Atoms tagged 0 stayed where the potentials put them, and those tagged 2 moved as one body. The undoped stacks' and crystalline oxides' values were calculated beforehand in the DFT code, with the same PAW files. A threshold shift is the vacuum step of a blank, which is the same stack with a layer of HfO₂, less this stack's.", "check_against_measurements": "This method missed its check: for six elements, differences between mean shifts were 0.32 V off, where 0.25 was allowed and predicting no change gives 0.44. That supports a large change's direction, and not its size. The other quantities are unchecked. Measured with Sr alone, in other stacks: the most negative of five caps of unknown dose (Kirsch et al., Applied Physics Letters, 2008), whose shifts were 0.25 to 0.6 V in size (Sivasubramani et al., VLSI Symposium 2007). No measured shift was compared for V.", "limits": "There is no silicon channel, gate metal or fixed charge, and the layer was put at the interface by hand. The potentials have no explicit long-range electrostatics. PET-MAD's energies favour large dipoles more than r²SCAN's do, so it probably exaggerates differences between layers. The slab's free faces can set its gap. The melt's height is fixed by an assumed volume for each oxide, which the added thickness mostly repeats.", "note": "This is one small glass. Its step scatters from glass to glass by 0.6 to 1.2 V, depending on the layer, so only the mean of many is a prediction. A state's shares are as the DFT code divides it among the atoms, and another division would give other shares.", "zero_of_the_shifts": "The blank only adds HfO₂ to HfO₂, which should shift nothing, yet its vacuum step lies 0.26 ± 0.05 V from that of the stack with no layer, for an unknown cause. So the zero of these shifts is unsure by about that much, and those from the blank were mostly more negative than the measured ones.", "threshold_shift_of_all_cells_V": {"mean": -0.966, "standard_error": 0.083, "cells": 128, "mean_from_the_stack_with_no_layer": -0.702}, "r2SCAN": {"vacuum_step_hafnia_less_silica_eV": -0.685, "slab_gap_eV": 3.207, "highest_filled_state_shares": {"O": 0.92, "Si": 0.0, "Hf": 0.08, "Sr": 0.0, "V": 0.0}, "lowest_empty_state_shares": {"O": 0.3, "Si": 0.0, "Hf": 0.04, "Sr": 0.01, "V": 0.66}, "threshold_shift_V": -0.265, "largest_force_left_eV_per_angstrom": 0.108, "dopants": {"Sr": {"effective_coordination_number": 5.01, "oxygen_bond_angstrom": 2.516, "share_of_its_oxygens_on_Si": 0.42, "share_of_its_oxygens_on_Hf": 0.5}, "V": {"effective_coordination_number": 3.84, "oxygen_bond_angstrom": 1.706, "share_of_its_oxygens_on_Si": 0.0, "share_of_its_oxygens_on_Hf": 0.75}}, "Si_O_Si_bridges": 44, "oxygens_on_one_Si": 8, "O_O_bonds": 0}, "structure_from_the_learned_potentials": {"cell_angstrom": [10.5, 10.5, 29.0], "elements": "O O O O Si O O Si O O O Si O O Si O O Si O O O O O O O O O O Si O Si O Si O O Si O Si O O O O Si O Si O O Si O O Si Si Si O O Si O O O O O Si Si O Si Si O Si Si Si O O O O O O O O O O Hf Hf Hf Hf Hf O Hf O O Hf Hf O O O O O O O O Hf O O O Hf Hf O Hf O O Hf Hf O Hf O O Hf O O O O O O Hf O O Hf Hf Hf O O Hf Hf Hf O Hf O O O O O O O O O Sr O V O O O O O O V Sr O O Sr O Sr Sr O Sr", "tags": "0100001010110000100011001011011001110111011010101010100011111110001101102121212122212111221212222211221212211112222121111221121121112222111112211111111111111111111", "positions_angstrom": [[1.927, 1.31, 7.503], [10.067, 1.947, 13.645], [3.949, 4.829, 5.732], [0.362, 1.265, 5.382], [1.901, 1.433, 5.87], [4.692, 8.739, 5.248], [6.119, 6.79, 11.669], [2.369, 4.428, 5.862], [0.194, 9.638, 11.982], [0.579, 6.617, 7.306], [1.045, 6.511, 12.272], [6.316, 7.022, 10.076], [9.398, 4.539, 7.083], [5.057, 4.369, 7.932], [8.849, 8.543, 5.927], [2.846, 0.21, 5.356], [2.494, 8.662, 13.269], [0.757, 1.27, 8.619], [10.086, 7.746, 5.206], [2.122, 8.178, 5.727], [7.876, 9.993, 12.177], [8.899, 1.795, 11.213], [7.41, 8.107, 5.295], [7.438, 3.297, 8.308], [5.374, 3.745, 10.396], [5.612, 6.641, 6.541], [5.123, 7.817, 9.325], [2.12, 8.376, 10.697], [5.364, 5.053, 6.502], [3.716, 10.448, 14.815], [3.956, 3.315, 11.118], [6.166, 9.104, 7.366], [8.04, 3.655, 6.831], [2.631, 4.161, 10.563], [0.276, 5.074, 9.457], [8.725, 8.747, 9.065], [9.86, 1.13, 7.815], [0.777, 9.274, 10.534], [3.754, 1.796, 10.581], [0.746, 2.609, 9.434], [2.357, 2.89, 5.308], [8.24, 10.255, 9.545], [9.475, 2.777, 12.419], [6.804, 4.389, 6.02], [3.875, 9.514, 13.536], [1.598, 4.3, 7.317], [5.054, 8.37, 13.598], [5.981, 8.136, 6.058], [6.368, 1.205, 11.062], [1.528, 5.65, 5.107], [4.845, 0.654, 10.898], [9.491, 1.085, 6.228], [6.192, 4.144, 9.068], [8.904, 10.156, 5.776], [3.611, 9.394, 7.554], [0.962, 7.053, 5.788], [3.95, 3.356, 12.703], [10.161, 8.378, 9.728], [7.728, 7.794, 9.914], [1.068, 0.055, 9.61], [6.814, 5.6, 9.437], [7.868, 0.558, 10.971], [5.055, 6.896, 12.917], [8.875, 8.168, 7.502], [4.966, 9.235, 8.445], [0.256, 5.11, 7.821], [3.617, 6.61, 12.181], [1.067, 3.879, 10.302], [3.306, 9.262, 5.954], [2.249, 7.524, 12.099], [4.992, 10.377, 9.505], [8.444, 2.309, 6.008], [2.643, 6.601, 23.831], [2.637, 0.732, 20.117], [2.639, 1.352, 23.834], [4.591, 0.534, 18.026], [6.14, 9.041, 23.89], [7.9, 5.117, 18.297], [4.388, 1.391, 21.88], [0.289, 5.823, 15.17], [9.641, 5.23, 22.359], [4.391, 2.644, 23.464], [0.892, 7.893, 23.461], [7.945, 6.613, 19.672], [7.89, 7.894, 23.461], [0.514, 0.384, 17.922], [0.844, 6.729, 19.798], [8.522, 4.011, 12.8], [7.89, 1.394, 21.879], [0.891, 2.643, 23.462], [0.814, 1.497, 19.615], [2.641, 9.041, 23.893], [7.377, 7.152, 15.378], [0.892, 4.115, 22.073], [0.887, 1.392, 21.878], [2.641, 3.792, 23.891], [9.639, 6.598, 23.832], [7.888, 6.643, 21.877], [1.228, 8.434, 18.932], [5.849, 9.515, 18.541], [6.139, 6.6, 23.831], [9.641, 3.789, 23.885], [0.395, 8.312, 16.414], [2.643, 10.48, 22.365], [9.875, 9.234, 18.559], [6.14, 1.351, 23.834], [6.14, 5.23, 22.36], [8.439, 7.875, 17.722], [4.113, 8.488, 18.815], [9.87, 4.106, 18.351], [4.448, 1.629, 19.671], [7.89, 9.366, 22.074], [6.141, 10.48, 22.364], [9.641, 9.038, 23.885], [6.141, 3.792, 23.888], [5.978, 4.204, 18.347], [4.388, 6.641, 21.874], [7.953, 10.372, 18.293], [4.804, 5.9, 17.9], [9.361, 2.545, 19.555], [6.113, 5.396, 20.205], [4.39, 4.114, 22.074], [4.39, 7.892, 23.461], [5.248, 5.841, 14.113], [4.21, 3.396, 18.972], [7.891, 2.644, 23.462], [4.379, 5.466, 15.906], [9.252, 9.211, 13.299], [4.391, 9.364, 22.075], [2.674, 5.929, 20.173], [7.929, 1.211, 19.782], [4.501, 6.768, 19.692], [9.642, 10.479, 22.362], [0.894, 9.366, 22.075], [2.641, 5.229, 22.361], [7.89, 4.116, 22.072], [9.744, 0.068, 20.228], [1.128, 3.162, 18.687], [6.064, 0.193, 20.265], [6.548, 2.471, 19.181], [6.14, 9.084, 16.587], [9.641, 1.347, 23.834], [0.89, 6.64, 21.877], [0.498, 5.895, 17.904], [8.276, 4.976, 15.015], [4.323, 10.373, 12.198], [0.993, 6.729, 16.363], [8.902, 7.411, 13.196], [6.392, 7.892, 19.684], [9.726, 5.358, 20.205], [9.346, 3.456, 16.609], [2.72, 6.846, 16.147], [9.518, 7.872, 20.013], [7.696, 8.48, 16.224], [1.86, 4.575, 13.514], [3.192, 4.072, 15.444], [5.854, 4.05, 16.319], [9.28, 6.042, 11.414], [0.284, 3.672, 11.709], [9.879, 1.331, 15.91], [2.689, 9.514, 17.144], [8.684, 9.645, 15.274], [4.588, 2.245, 14.786]]}, "structure_after_r2SCAN": {"cell_angstrom": [10.5, 10.5, 29.0], "elements": "O O O O Si O O Si O O O Si O O Si O O Si O O O O O O O O O O Si O Si O Si O O Si O Si O O O O Si O Si O O Si O O Si Si Si O O Si O O O O O Si Si O Si Si O Si Si Si O O O O O O O O O O Hf Hf Hf Hf Hf O Hf O O Hf Hf O O O O O O O O Hf O O O Hf Hf O Hf O O Hf Hf O Hf O O Hf O O O O O O Hf O O Hf Hf Hf O O Hf Hf Hf O Hf O O O O O O O O O Sr O V O O O O O O V Sr O O Sr O Sr Sr O Sr", "tags": "0100001010110000100011001011011001110111011010101010100011111110001101102121212122212111221212222211221212211112222121111221121121112222111112211111111111111111111", "positions_angstrom": [[1.927, 1.31, 7.503], [10.001, 1.906, 13.595], [3.949, 4.829, 5.732], [0.362, 1.265, 5.382], [1.901, 1.433, 5.87], [4.692, 8.739, 5.248], [6.188, 6.792, 11.583], [2.369, 4.428, 5.862], [0.304, 9.652, 11.916], [0.579, 6.617, 7.306], [1.149, 6.683, 12.294], [6.364, 7.054, 10.006], [9.398, 4.539, 7.083], [5.057, 4.369, 7.932], [8.849, 8.543, 5.927], [2.846, 0.21, 5.356], [2.698, 8.88, 13.168], [0.757, 1.27, 8.619], [10.086, 7.746, 5.206], [2.122, 8.178, 5.727], [7.906, 10.186, 12.112], [9.027, 1.91, 11.095], [7.41, 8.107, 5.295], [7.438, 3.297, 8.308], [5.449, 3.902, 10.419], [5.612, 6.641, 6.541], [5.122, 7.831, 9.319], [2.239, 8.409, 10.63], [5.364, 5.053, 6.502], [4.033, 10.628, 14.72], [4.034, 3.406, 11.09], [6.166, 9.104, 7.366], [8.04, 3.655, 6.831], [2.7, 4.232, 10.529], [0.299, 5.05, 9.456], [8.785, 8.77, 9.052], [9.86, 1.13, 7.815], [0.859, 9.247, 10.474], [3.876, 1.912, 10.477], [0.822, 2.593, 9.466], [2.357, 2.89, 5.308], [8.363, 10.295, 9.497], [9.566, 2.829, 12.373], [6.804, 4.389, 6.02], [4.108, 9.68, 13.443], [1.598, 4.3, 7.317], [5.25, 8.498, 13.478], [5.981, 8.136, 6.058], [6.503, 1.378, 10.817], [1.528, 5.65, 5.107], [4.99, 0.788, 10.78], [9.491, 1.085, 6.228], [6.225, 4.196, 9.045], [8.904, 10.156, 5.776], [3.611, 9.394, 7.554], [0.962, 7.053, 5.788], [4.042, 3.417, 12.673], [10.216, 8.344, 9.709], [7.754, 7.863, 9.891], [1.087, 0.026, 9.547], [6.867, 5.67, 9.298], [7.98, 0.687, 10.858], [5.207, 6.998, 12.868], [8.875, 8.168, 7.502], [4.966, 9.235, 8.445], [0.256, 5.11, 7.821], [3.71, 6.7, 12.254], [1.142, 3.883, 10.31], [3.306, 9.262, 5.954], [2.377, 7.667, 12.097], [5.05, 10.42, 9.443], [8.444, 2.309, 6.008], [3.318, 7.009, 23.691], [3.297, 1.123, 19.961], [3.314, 1.76, 23.694], [5.239, 0.914, 17.887], [6.816, 9.449, 23.75], [8.539, 5.46, 18.132], [5.063, 1.799, 21.74], [0.668, 6.245, 15.098], [10.317, 5.638, 22.22], [5.066, 3.052, 23.324], [1.567, 8.301, 23.322], [8.596, 6.964, 19.533], [8.565, 8.302, 23.321], [1.146, 0.742, 17.798], [1.496, 7.078, 19.67], [8.641, 4.092, 12.731], [8.565, 1.802, 21.739], [1.566, 3.051, 23.322], [1.466, 1.881, 19.461], [3.317, 9.45, 23.753], [7.677, 7.199, 15.54], [1.568, 4.523, 21.934], [1.562, 1.8, 21.738], [3.317, 4.2, 23.751], [10.315, 7.006, 23.692], [8.563, 7.051, 21.737], [1.881, 8.78, 18.818], [6.455, 9.872, 18.455], [6.814, 7.008, 23.692], [10.316, 4.197, 23.745], [0.9, 8.728, 16.392], [3.319, 10.888, 22.225], [10.515, 9.572, 18.442], [6.816, 1.759, 23.694], [6.816, 5.638, 22.221], [8.987, 8.2, 17.67], [4.739, 8.864, 18.734], [10.511, 4.438, 18.167], [5.11, 2.011, 19.544], [8.566, 9.774, 21.934], [6.816, 10.888, 22.224], [10.317, 9.446, 23.745], [6.817, 4.2, 23.748], [6.612, 4.568, 18.227], [5.064, 7.049, 21.735], [8.641, 10.784, 18.084], [5.377, 6.246, 17.784], [10.016, 2.926, 19.417], [6.783, 5.77, 20.06], [5.066, 4.522, 21.934], [5.066, 8.3, 23.322], [5.519, 5.972, 14.048], [4.865, 3.799, 18.934], [8.567, 3.052, 23.322], [4.767, 5.673, 15.885], [9.303, 9.323, 13.157], [5.066, 9.772, 21.935], [3.328, 6.296, 20.046], [8.594, 1.582, 19.63], [5.152, 7.134, 19.574], [10.318, 10.888, 22.222], [1.57, 9.774, 21.935], [3.317, 5.637, 22.222], [8.566, 4.524, 21.933], [10.392, 0.444, 20.085], [1.782, 3.541, 18.532], [6.743, 0.579, 20.124], [7.214, 2.822, 18.976], [6.644, 9.366, 16.517], [10.316, 1.756, 23.694], [1.565, 7.049, 21.737], [1.094, 6.258, 17.766], [8.593, 5.095, 14.974], [4.554, 10.536, 12.116], [1.472, 7.128, 16.242], [8.871, 7.535, 13.082], [7.032, 8.258, 19.583], [10.373, 5.721, 20.055], [9.957, 3.701, 16.462], [3.194, 7.152, 15.971], [10.174, 8.232, 19.89], [8.132, 8.606, 16.186], [2.138, 4.793, 13.528], [3.553, 4.286, 15.462], [6.328, 4.301, 16.219], [9.374, 6.105, 11.392], [0.44, 3.694, 11.759], [10.122, 1.435, 15.914], [3.283, 9.904, 17.086], [9.059, 9.704, 15.146], [4.916, 2.457, 14.775]]}, "run_times": ["melt and quench of 2 cells with the learned potential PET-MAD, 64 runs (163 atoms): 2,560 to 5,248 s each on 4 vCPUs (AMD EPYC, Intel Xeon).", "r²SCAN relaxation, 128 runs (163 atoms): 107 to 1,574 s each on 16 vCPUs (AMD EPYC, Intel Xeon).", "HSE06 single point, 4 runs (163 atoms): 439 to 1,027 s each on 16 vCPUs (AMD EPYC, Intel Xeon)."]}